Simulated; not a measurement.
{"formula": "HfTa2Sn", "space_group": "P2_1/m", "property": "electric field gradients and quadrupole couplings", "method": {"name": "r²SCAN", "program": "dft", "known_error": "In our tests on 74 crystals, 83 quadrupole couplings of various elements lay typically 10% from the measured ones, and within 25% four times in five, though small ones can be far off."}, "notes": ["The gradients are for atoms at rest. Vzz is the tensor's principal value of largest size. A coupling is the size of eQVzz/h, for the isotope's tabulated quadrupole moment Q (Stone, IAEA, INDC(NDS)-0833, 2021). A site's number counts its element's sites in the structure's order.", "Spin–orbit coupling is left out, which can move the gradients at and beside Hf, Ta and Sn. In our tests it moved some heavy elements' by next to nothing, and Bi's in Bi₂Se₃ by over half."], "caution": "Some of these results are doubtful; see the notes after them.", "structure": {"cell": {"a": 4.337, "b": 3.694, "c": 10.268, "beta": 101.51}, "sites": [["Hf", "2e", 0.1812, 0.25, 0.3845], ["Ta", "2e", 0.5523, 0.25, 0.1094], ["Ta", "2e", 0.9442, 0.25, 0.8832], ["Sn", "2e", 0.3458, 0.25, 0.6739]], "relaxed_in": "r²SCAN", "starting_structure": "a calculated one from the Alexandria database"}, "values": {"sites": {"Hf": {"Vzz_1e21_V_per_m2": -13.6, "asymmetry": 0.69, "Vzz_axis": "towards a neighbouring Sn", "isotope": "177Hf", "quadrupole_coupling_size_MHz": 1108, "highest_NQR_line_MHz": 226}, "Ta1": {"Vzz_1e21_V_per_m2": -7.95, "asymmetry": 0.22, "isotope": "181Ta", "quadrupole_coupling_size_MHz": 610, "highest_NQR_line_MHz": 130}, "Ta2": {"Vzz_1e21_V_per_m2": 6.41, "asymmetry": 0.99, "isotope": "181Ta", "quadrupole_coupling_size_MHz": 492, "highest_NQR_line_MHz": 94.3}, "Sn": {"Vzz_1e21_V_per_m2": -2.55, "asymmetry": 0.97}}}, "ground_state": {"method": "r²SCAN", "program": "dft", "energy_above_hull_meV_per_atom": 49, "magnetic_order": "none"}, "notes_on_the_results": {"notes": ["At Ta1, Ta2 and Sn, a coarser mesh of k-points may change the gradient by up to a quarter, or by 0.04 × 10²¹ V/m² where it is small.", "Where the asymmetry is near 1, Vzz's sign and axis say little."]}, "run_times": {"this_property": ["r²SCAN single point with electric field gradients, 2 runs (8 atoms): 25 s (1,200 k-points) and 39 s (2,464 k-points) on 16 vCPUs (AMD EPYC)."]}}